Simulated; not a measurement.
{"formula": "BaCN2", "space_group": "P3_121", "property": "refractive index and optical absorption", "method": {"name": "r²SCAN by independent particles, moved to HSE06's gap, without excitons, local fields, phonons or spin–orbit coupling", "program": "dft", "known_error": "In our tests on 54 crystals with direct gaps over 1.2 eV, it missed the refractive index measured below the gap by 3% on average, while Abbe numbers were about a quarter too high, and absorption near the edge was often only half the measured."}, "notes": ["The remaining notes are on the crystal's structure and ground state.", "The gap in r²SCAN is typically 20 to 30% too narrow, by our tests."], "structure": {"cell": {"a": 5.872, "c": 6.684}, "sites": [["Ba", "3a", 0.3578, 0, "1/3"], ["C", "3b", 0.2743, 0, "5/6"], ["N", "6c", 0.17, 0.7935, 0.9299]], "relaxed_in": "r²SCAN", "starting_structure": "a calculated one from the Alexandria database"}, "values": {"refractive_index_at_long_wavelengths": 1.95, "electronic_permittivity": 3.79, "refractive_index_at_589_nm": 1.99, "refractive_index_at_589_nm_by_polarisation": {"across c": 2.01, "along c": 1.96}, "birefringence_at_long_wavelengths": 0.048, "birefringence_at_589_nm": 0.053, "abbe_number": 28, "onset_of_direct_absorption_at_1_per_μm_eV": 4.34, "onset_above_band_gap_eV": 0.09, "onset_of_direct_absorption_at_10_per_μm_eV": 4.71, "direct_absorption_at_589_nm_per_μm": 0, "efficiency_of_an_ideal_solar_cell_0.5_μm_thick_by_direct_absorption_percent": 0.0}, "ground_state": {"method": "r²SCAN", "program": "dft", "energy_above_hull_meV_per_atom": 19, "magnetic_order": "none"}, "notes_on_the_results": {"notes": ["Every transition is moved up by 0.77 eV, which makes the least direct gap 4.34 eV, as in HSE06. The band gap in HSE06 is 4.25 eV, and without phonons nothing is absorbed between the two.", "The transition across r²SCAN's least direct gap, at L, is weak: its Kane energy 2|p|²/m is 0.83 eV, as a mean over polarisations (0.58 across c and 1.3 along c). The first transition at that point whose mean Kane energy is 1 eV or more lies 1.97 eV higher.", "The polarisations' onsets lie close together: their spread, from where one reaches 1 per μm to where all do, is 0.01 eV.", "Up to 11 eV, the mean ε₂, smoothed by 0.1 eV, has a peak of 5.0 at 8.1 eV.", "The onsets share the error of HSE06's gap. In our tests on crystals other than halides to which it gave 4 to 6 eV, HSE06 missed 14 measured band gaps by 0.4 eV on average, nearly always too narrow, and 28 edges of absorption by as much, either way.", "The remaining notes are on the crystal's structure and ground state.", "The crystal lies 19 meV per atom above another structure of this formula, one from our own calculations in space group I4/mcm."]}, "run_times": {"this_property": ["HSE06 single point with band energies (12 atoms, 36 k-points, bands at 4 k-points): 12 s on 16 vCPUs (AMD EPYC).", "r²SCAN single point with independent-particle optics (12 atoms, 5×5×5 k-mesh, 92 bands, k·p interpolation between the k-points): 17 s on 4 vCPUs (AMD EPYC).", "r²SCAN single point with independent-particle optics (12 atoms, 5×5×5 k-mesh, 1 k-point for the optics, 38 empty bands): 25 s on 4 vCPUs (AMD EPYC).", "Together these used 6.0 vCPU-minutes."]}}